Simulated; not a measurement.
{"formula": "WMoCo2P4", "space_group": "P-6m2", "property": "plasma frequency and Fermi velocity", "method": {"name": "r²SCAN", "program": "The DFT code and BoltzTraP2 26.3.1", "known_error": "In our tests on 28 metals, its plasma frequencies missed the measured ones by 13% in the median and were mostly too high, most of all in the magnets Fe and FeSn, at 1.7 and 2.6 times the measured."}, "notes": ["BoltzTraP2 interpolated the bands from 6564 irreducible k-points. The sums over the Fermi surface are at 300 K, without spin–orbit coupling. The plasma frequency is Drude's, unscreened. All electrons are taken to have one mean free path λ, which isn't calculated. Correlations that make electrons heavier are left out."], "values": {"plasma_frequency_eV": 4.22, "rms_fermi_velocity_1e5_m_per_s": 4.4, "resistivity_times_mean_free_path_1e-16_ohm_m2": 12.7, "lowest_plasma_frequency_eV": 4.13, "highest_plasma_frequency_eV": 4.4, "resistivity_times_mean_free_path_along_best_axis_1e-16_ohm_m2": 12.6, "resistivity_times_mean_free_path_along_worst_axis_1e-16_ohm_m2": 13.1}, "structure": {"cell": {"a": 3.292, "c": 11.132}, "sites": [["W", "1a", 0, 0, 0], ["Mo", "1b", 0, 0, 0.5], ["Co", "2g", 0, 0, 0.2502], ["P", "2h", "1/3", "2/3", 0.1414], ["P", "2i", "2/3", "1/3", 0.3586]], "relaxed_in": "r²SCAN", "starting_structure": "a calculated one from the Open Quantum Materials Database"}, "ground_state": {"method": "r²SCAN", "program": "dft", "energy_above_hull_meV_per_atom": 0, "magnetic_order": "none"}, "notes_on_the_results": {"notes": ["The plasma frequency is 4.13 eV in the ab plane and 4.40 along c, with a root mean square of 4.22. On their own k-mesh, these sums have 0.46 states per eV and atom at the Fermi level.", "The resistivity times λ is 12.6 × 10⁻¹⁶ Ω m² in the ab plane and 13.1 along c, with a harmonic mean of 12.7."]}, "run_times": {"this_property": ["r²SCAN single point with band energies, 2 runs (8 atoms, 576 k-points): 15 s (bands at 72 k-points) and 22 s (bands at 176 k-points) on 4 vCPUs (AMD EPYC).", "r²SCAN single point with band energies, 13 runs (8 atoms, 576 k-points): from 12 s (bands at 320 k-points) to 26 s (bands at 1,641 k-points) on 16 vCPUs (AMD EPYC), summing to 3.9 min.", "BoltzTraP2, band interpolation and Boltzmann transport, 5 runs (8 atoms): from 4 s (3 bands, 72 irreducible k-points) to 58 s (4 bands, 2,520 irreducible k-points) on 4 vCPUs (AMD EPYC), summing to 83 s.", "BoltzTraP2, band interpolation and Boltzmann transport (8 atoms, 4 bands, 6,564 irreducible k-points): 4.7 min on 32 vCPUs (AMD EPYC).", "Together these used 3.7 vCPU-hours."]}}